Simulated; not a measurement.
{"material": "amorphous Si₆₂N₃₈ at 2.332 g/cm³", "nominal_atomic_percent": {"N": 38.0, "Si": 62.0}, "how_its_cells_were_made": "Learned potentials (NEPs) cooled 6 melts of about 100 atoms (starting temperature 3200 to 3700 K) at 5.7 to 23 K/ps, at the stated density. Of several coolings of each, the amorphous one of lowest energy was annealed by the learned potential PET-MAD. The amorphous ones were 6 from NEP89. VASP, in r²SCAN+rVV10 without spin, then relaxed each glass's atoms at 0 K. Springs hindered gas molecules from forming while it was hot. The density is an input. So fast a quench leaves far more dangling bonds than a real film has, and the composition may really crystallise or unmix.", "cell": "Number 6 of 6. One cell's values scatter about the glass's.", "atoms_in_the_cell": {"N": 38, "Si": 62}, "structure": {"method": "A learned potential's quench, last relaxed in r²SCAN+rVV10 by our DFT code.", "cubic_cell_side_angstrom": 11.742, "positions_angstrom": {"N": [[2.64, 3.64, 4.08], [7.38, 3.1, 5.37], [7.22, 6.79, 3.71], [8.27, 3.0, 0.35], [4.98, 7.67, 5.25], [5.57, 7.88, 8.05], [0.11, 3.55, 2.61], [9.73, 1.08, 5.59], [4.9, 11.2, 3.17], [10.18, 6.78, 6.01], [8.38, 3.83, 8.23], [5.11, 2.26, 3.88], [7.07, 4.02, 2.73], [9.55, 5.29, 3.43], [0.32, 5.27, 4.67], [9.7, 8.26, 3.75], [8.21, 5.85, 0.87], [7.11, 5.8, 6.55], [10.23, 11.03, 3.55], [10.11, 9.74, 6.09], [7.53, 10.86, 7.15], [10.03, 4.65, 10.55], [8.53, 8.07, 7.74], [7.02, 0.38, 4.63], [9.83, 4.0, 5.96], [10.65, 2.13, 7.96], [0.5, 8.25, 4.76], [8.71, 1.76, 3.04], [7.5, 9.27, 5.22], [2.75, 6.56, 4.12], [6.45, 1.31, 1.74], [2.92, 0.73, 4.58], [4.95, 10.39, 5.88], [7.65, 6.2, 9.6], [5.17, 5.0, 4.5], [0.58, 11.21, 5.39], [0.47, 2.4, 5.34], [2.89, 9.52, 4.34]], "Si": [[0.89, 3.68, 4.18], [3.59, 5.08, 3.64], [7.95, 9.93, 1.78], [10.01, 7.0, 7.76], [9.38, 0.26, 2.39], [2.31, 11.08, 10.95], [7.39, 6.83, 11.3], [0.34, 8.11, 8.88], [8.49, 9.46, 6.7], [3.87, 1.1, 11.17], [0.04, 3.95, 10.76], [2.29, 9.11, 7.47], [7.57, 11.46, 10.62], [7.62, 2.59, 1.89], [6.64, 10.75, 5.64], [10.17, 9.51, 2.65], [3.42, 2.13, 3.58], [3.75, 7.99, 3.99], [7.26, 0.38, 8.36], [0.24, 1.95, 9.12], [0.51, 2.71, 1.11], [4.59, 8.19, 9.68], [1.04, 6.73, 3.94], [5.93, 0.83, 3.33], [2.25, 1.28, 7.9], [8.27, 1.61, 4.76], [10.58, 8.26, 5.22], [1.65, 5.63, 11.66], [2.24, 7.43, 10.26], [7.12, 7.0, 8.02], [9.23, 4.49, 0.36], [8.95, 1.7, 11.05], [8.98, 2.22, 8.66], [4.65, 8.65, 6.68], [1.44, 9.61, 5.36], [3.62, 4.89, 1.13], [9.05, 5.19, 9.16], [0.31, 6.61, 1.64], [2.97, 2.51, 1.15], [4.24, 8.29, 1.6], [10.67, 2.46, 6.22], [10.75, 0.96, 0.61], [1.52, 0.95, 5.65], [4.53, 0.96, 8.77], [5.04, 6.75, 11.67], [10.83, 9.44, 10.57], [7.96, 8.41, 3.78], [2.28, 9.04, 0.37], [0.06, 11.66, 10.58], [3.88, 10.93, 4.56], [10.57, 11.26, 5.22], [10.35, 5.35, 5.01], [5.86, 0.34, 0.37], [11.72, 8.81, 0.95], [6.14, 3.61, 4.18], [10.69, 4.81, 2.17], [5.45, 10.27, 1.78], [8.4, 9.22, 11.25], [7.97, 5.55, 2.68], [6.12, 6.35, 5.07], [3.01, 10.9, 8.76], [8.09, 4.22, 6.53]]}}, "density": {"method": "It's an input.", "g_per_cm3": 2.33}, "pressure": {"method": "The static pressure at that density, in r²SCAN+rVV10 by our DFT code.", "known_error": "It was within 1.5 GPa of VASP's in 19 films. It depends on the quench, and isn't a prediction of a deposited film's stress.", "gpa": -8.2}, "thermal_conductivity": {"method": "Calculated by the harmonic theory of Allen and Feldman, in r²SCAN+rVV10 without spin, by our plane-wave PAW DFT code. That relaxed the cell's atoms again at its volume, to 0.003 eV/Å, and found its force constants by perturbation theory, at 500 eV and the k-point (¼, ¼, ¼). They were interpolated to 4×4×4 wavevectors. The long-ranged forces of the Born charges are left out in this cell, and the levels there are smeared by 0.05 eV. A mode's diffusivity sums its couplings to the others by the heat flux, and we gave that sum's delta function a Gaussian's standard deviation of 1.4 meV, which is four spacings of the lower half of the modes. The modes have Bose–Einstein statistics, and the structure is frozen at every temperature. Anharmonicity, the long free paths of sound waves, any electrons' heat and a film's interfaces are left out.", "known_error": "It failed its check, and can read far too low. For 17 films of silicon nitride, silicon and carbon at room temperature, it gave a median 0.7 of the measured value, and 0.4 to 1.0 for eight in ten. It told them apart no better than one constant does. Hydrogenated silicon came out at a third of the measured value, and a bulk diamond-like carbon at under a tenth. Three carbon films read 0.8 to 1.5 at room temperature, and 0.4 to 0.9 at 100 K.", "cautions": ["Some of these results are doubtful; see the notes after them."], "at_300_k_w_per_m_k": 0.937, "along_x_y_and_z_at_300_k_w_per_m_k": [0.964, 1.07, 0.777], "by_temperature_w_per_m_k": {"100 K": 0.434, "150 K": 0.64, "200 K": 0.779, "250 K": 0.872, "300 K": 0.937, "400 K": 1.02, "500 K": 1.06, "600 K": 1.09}, "notes_on_the_results": {"cautions": ["In this cell, halving or doubling the Gaussian changes the value at 100 K by 19%.", "Its response to a field was very uneven, or off by over 10% by the program's estimate, so it was run again without the field."]}}, "notes_on_the_results": {"remarks": ["The cells that count have small voids, as 3% of their volume lies over 2.5 Å from any atom."]}, "run_times": ["r²SCAN+rVV10 relaxation, perturbation theory with a field and Allen–Feldman sums in our DFT code (100 atoms): 803 s on 16 vCPUs (AMD EPYC).", "r²SCAN+rVV10 relaxation, perturbation theory and Allen–Feldman sums in our DFT code (100 atoms): 611 s on 16 vCPUs (AMD EPYC)."]}